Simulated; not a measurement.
{"material": "amorphous Al₀.₉Zn₀.₁O₁.₄₅ on monolayer WS₂", "family": "amorphous insulators on monolayer channels", "design": {"channel": "WS2", "host": "Al", "guest": "Zn", "share": 0.1, "nitrogen": 0}, "what": "one periodic stack of amorphous Al₀.₉Zn₀.₁O₁.₄₅ and monolayer WS₂, with two interfaces", "formula": "Al50W12Zn6H8O85S24", "method": "A stack is periodic, with one perfect trigonal prismatic sheet of 12 formula units between the two faces of a film of the insulator. The film was melted and quenched alone by the learned potential PET-MAD, with every mass set to 25 u, and four hydrogens on each face, which extra anions balance (two H₂O in an oxide). Restraints kept it within 21 Å, the anions apart, and each hydrogen on an anion near its face. That potential, with D3's dispersion, laid the sheet on the film and set the stack's height. Then r²SCAN+rVV10 relaxed its atoms for up to about eight steps at Γ, and r²SCAN at one other k-point lined up the sheet and the film's middle by the potentials at their atoms. The insulator's edges are medians over 6 cells of the glass alone, which PET-MAD quenched and r²SCAN relaxed. They are from PBE0 with 1/ε∞ of exact exchange, in one snapshot of PET-MAD's zero-point and 300 K vibrations. The sheet is cut from the 2H crystal, as r²SCAN+rVV10 relaxes that. Its edges are the free sheet's in HSE06, each moved as spin–orbit coupling moves r²SCAN's. The code is our DFT code, but for the crystal, the spin–orbit shifts and the glass's ε∞, which are VASP's.", "check_against_measurements": {"summary": "This method failed its check, against 20 barriers for holes by photoemission on MoS₂ and WS₂ of one or more layers. A change of insulator was 1.31 eV off (root mean square), where 0.5 was allowed and predicting no change gives 1.28. The values were 1.0 eV off, and the worst, one each of TiO₂ and ZnO, 2.5 eV. Three changes of channel on silica were 0.95 eV off, against 0.57. Six conduction edges by internal photoemission were from 0.4 eV too low to 1.4 eV too high. These figures are from before hydrogen was tethered to the anions in the melt. The channel's gap, which the barrier for electrons subtracts, is unchecked, as are the density, the permittivity and the bonds.", "properties": {}}, "caveats": ["The barriers rest on the dipoles of the film's faces, which the potential and the assumed amount of hydrogen set, and the standard errors leave that out. The potential feels no long-range field, and nothing keeps a film unpolarised. So a stack's barriers are for the film's middle, between faces whose own can differ by 2 eV. An insulator that is grown on a sheet may meet it quite differently, and its screening of the sheet's gap isn't included.", "A stack has a gap if r²SCAN gives it over 0.3 eV at its one k-point. The others are averaged in, and the mean is unsound if they are the majority.", "By our own rule, a cell is partly crystallised if its cations' strongest Bragg peak is over half a perfect crystal's. Glassy ones have 0.15 to 0.4 of it, and some lie between.", "The hybrid's gaps of these glasses can miss those of real films by about 2 eV either way. Silica's is 9.9 eV against a measured 8.9 (Afanas'ev and Stesmans, 2000).", "The quick quench leaves defects in some films, such as molecules of water, or silicon with under four anions."], "against_photoemission": "This very pair wasn't compared. In the check's Al₂O₃ on monolayer WS₂, the barrier for holes is 0.32 eV above one group's measured value. This design may miss by another amount.", "this_stack": {"electron_barrier_ev": 1.191, "hole_barrier_ev": 3.538, "r2scan_gap_at_one_k_point_ev": 2.384}, "mean_of_all_stacks": {"electron_barrier_ev": 1.627, "hole_barrier_ev": 3.103, "percent_with_a_gap": 100.0}, "partly_crystallised": false, "strongest_bragg_peak_of_the_cations": 0.214, "closest_pair_across_without_hydrogen": {"atoms": "S–O", "angstrom": 2.81}, "hydrogens_on_no_anion": 0, "quench_ps": 13.8, "structure_from_learned_potential": {"lattice_angstrom": [[10.97, 0.0, 0.0], [-5.485, 9.5, 0.0], [0.0, 0.0, 24.625]], "sites_fractional": [["W", 0.1736, 0.6789, 0.0642], ["S", 0.8409, 0.3462, 0.0002], ["S", 0.8407, 0.347, 0.1272], ["W", 0.3408, 0.0136, 0.0641], ["S", 0.0086, 0.681, 0.0004], ["S", 0.0064, 0.6802, 0.1272], ["W", 0.1734, 0.1796, 0.064], ["S", 0.8408, 0.8471, 0.001], ["S", 0.8404, 0.8468, 0.1273], ["W", 0.3403, 0.5123, 0.064], ["S", 0.0069, 0.1793, 0.0003], ["S", 0.0066, 0.1797, 0.1277], ["W", 0.5064, 0.8454, 0.0637], ["S", 0.1742, 0.5129, 0.0006], ["S", 0.1736, 0.5126, 0.1278], ["W", 0.5079, 0.3479, 0.0637], ["S", 0.1751, 0.0137, 0.0004], ["S", 0.1745, 0.014, 0.1276], ["W", 0.6736, 0.6791, 0.0639], ["S", 0.3403, 0.3458, 0.0003], ["S", 0.3409, 0.3462, 0.1275], ["W", 0.8407, 0.0138, 0.0642], ["S", 0.5067, 0.6791, 0.0003], ["S", 0.5073, 0.6799, 0.1273], ["W", 0.6747, 0.1806, 0.0639], ["S", 0.3401, 0.8458, 0.0012], ["S", 0.34, 0.8461, 0.1275], ["W", 0.841, 0.5135, 0.0636], ["S", 0.5082, 0.1813, 0.0011], ["S", 0.5092, 0.1827, 0.1264], ["W", 0.0083, 0.8476, 0.064], ["S", 0.6739, 0.5131, 0.0001], ["S", 0.6744, 0.5132, 0.1273], ["W", 0.0074, 0.3463, 0.064], ["S", 0.6736, 0.0134, 0.0008], ["S", 0.6721, 0.012, 0.1269], ["O", 0.5321, 0.3709, 0.847], ["Zn", 0.4248, 0.3811, 0.6226], ["Zn", 0.0387, 0.5078, 0.3233], ["O", 0.9889, 0.2044, 0.6603], ["O", 0.8147, 0.9568, 0.6954], ["O", 0.5834, 0.4518, 0.6668], ["Al", 0.6469, 0.8805, 0.7193], ["O", 0.9103, 0.3339, 0.5596], ["O", 0.9549, 0.3074, 0.3087], ["Al", 0.2743, 0.4752, 0.5408], ["O", 0.6439, 0.2861, 0.7474], ["O", 0.2759, 0.2277, 0.6669], ["O", 0.4632, 0.8723, 0.486], ["O", 0.5542, 0.9743, 0.726], ["Al", 0.843, 0.3097, 0.4889], ["O", 0.6769, 0.8433, 0.7861], ["O", 0.0283, 0.9081, 0.5746], ["Al", 0.1519, 0.0258, 0.3165], ["O", 0.3436, 0.4765, 0.8069], ["O", 0.2992, 0.4948, 0.6863], ["Al", 0.7132, 0.0036, 0.5386], ["O", 0.5069, 0.1049, 0.4227], ["Al", 0.9343, 0.4816, 0.6008], ["Al", 0.6691, 0.469, 0.3009], ["Al", 0.1577, 0.8005, 0.3834], ["O", 0.5985, 0.1481, 0.3139], ["Al", 0.1864, 0.7784, 0.6238], ["Al", 0.4103, 0.5859, 0.7435], ["O", 0.33, 0.8799, 0.3509], ["O", 0.7756, 0.6648, 0.2945], ["O", 0.056, 0.1041, 0.3007], ["Al", 0.9864, 0.2395, 0.5913], ["Al", 0.6364, 0.3152, 0.8209], ["O", 0.0927, 0.9254, 0.3809], ["Al", 0.9486, 0.916, 0.414], ["O", 0.1884, 0.5621, 0.38], ["Al", 0.4803, 0.9811, 0.8646], ["O", 0.4875, 0.6673, 0.3337], ["O", 0.1894, 0.3245, 0.4928], ["O", 0.1704, 0.7413, 0.4464], ["O", 0.1019, 0.7525, 0.7745], ["O", 0.6884, 0.3325, 0.5022], ["O", 0.9849, 0.0728, 0.4463], ["O", 0.822, 0.668, 0.7287], ["Al", 0.3083, 0.2682, 0.5042], ["Al", 0.9949, 0.0004, 0.5189], ["Al", 0.5565, 0.0483, 0.2498], ["O", 0.0117, 0.6616, 0.3511], ["O", 0.1678, 0.3677, 0.598], ["Al", 0.2148, 0.9282, 0.7986], ["Al", 0.1635, 0.3555, 0.8144], ["O", 0.1024, 0.2233, 0.861], ["O", 0.1534, 0.9872, 0.8491], ["Al", 0.468, 0.8213, 0.3333], ["O", 0.604, 0.1405, 0.8301], ["Al", 0.0399, 0.0527, 0.8426], ["O", 0.4208, 0.5312, 0.4259], ["Al", 0.0946, 0.2707, 0.3145], ["Al", 0.2816, 0.6099, 0.6406], ["O", 0.0736, 0.6378, 0.2521], ["Al", 0.7816, 0.2626, 0.2863], ["Al", 0.0915, 0.5408, 0.4447], ["O", 0.1876, 0.0898, 0.5137], ["O", 0.3885, 0.6316, 0.5838], ["O", 0.3996, 0.0415, 0.226], ["Zn", 0.5876, 0.7241, 0.5922], ["O", 0.0222, 0.53, 0.7282], ["Al", 0.9408, 0.1211, 0.7271], ["O", 0.9132, 0.836, 0.4802], ["O", 0.3889, 0.0206, 0.9113], ["O", 0.9223, 0.5075, 0.4692], ["O", 0.2526, 0.4357, 0.2944], ["O", 0.9795, 0.3384, 0.4425], ["O", 0.3172, 0.7817, 0.6674], ["Al", 0.3141, 0.5055, 0.3682], ["O", 0.2205, 0.8163, 0.5519], ["Al", 0.4869, 0.0629, 0.5983], ["O", 0.8041, 0.4335, 0.2914], ["O", 0.513, 0.183, 0.6517], ["O", 0.5467, 0.714, 0.689], ["Al", 0.6555, 0.6787, 0.3459], ["O", 0.358, 0.9005, 0.8106], ["Al", 0.6536, 0.1307, 0.7628], ["Al", 0.5307, 0.465, 0.4304], ["Al", 0.9061, 0.7473, 0.6053], ["O", 0.5992, 0.6545, 0.8711], ["O", 0.5964, 0.9299, 0.378], ["Al", 0.3315, 0.1064, 0.6771], ["O", 0.7217, 0.1117, 0.4822], ["Al", 0.9593, 0.6998, 0.2888], ["O", 0.0267, 0.7489, 0.6557], ["O", 0.288, 0.9833, 0.623], ["O", 0.3294, 0.6899, 0.76], ["Zn", 0.8525, 0.8436, 0.7551], ["Al", 0.2894, 0.7593, 0.4987], ["Al", 0.9757, 0.6601, 0.7196], ["O", 0.6782, 0.8296, 0.5222], ["O", 0.439, 0.2928, 0.4569], ["Al", 0.6538, 0.3426, 0.6791], ["O", 0.5612, 0.5646, 0.7577], ["Al", 0.3692, 0.8647, 0.7365], ["O", 0.8272, 0.1747, 0.7586], ["O", 0.5718, 0.9003, 0.8848], ["O", 0.7268, 0.1569, 0.2288], ["O", 0.332, 0.1297, 0.3277], ["O", 0.8618, 0.9293, 0.8749], ["O", 0.609, 0.0102, 0.5905], ["Al", 0.6588, 0.6238, 0.6935], ["Al", 0.7938, 0.523, 0.5031], ["O", 0.6146, 0.5012, 0.3666], ["O", 0.9044, 0.0805, 0.5527], ["O", 0.2145, 0.573, 0.5005], ["O", 0.8197, 0.4268, 0.8291], ["O", 0.1776, 0.313, 0.3794], ["O", 0.7633, 0.7963, 0.3983], ["Al", 0.5758, 0.9902, 0.4389], ["O", 0.2984, 0.9968, 0.7325], ["Zn", 0.924, 0.3694, 0.7762], ["O", 0.8184, 0.4134, 0.6536], ["Al", 0.5111, 0.5041, 0.8242], ["O", 0.4604, 0.866, 0.2651], ["Al", 0.2197, 0.9783, 0.555], ["Al", 0.7284, 0.7536, 0.4712], ["O", 0.423, 0.1045, 0.5384], ["Al", 0.1517, 0.6155, 0.7804], ["O", 0.7393, 0.7117, 0.6264], ["Al", 0.5216, 0.2008, 0.4814], ["Al", 0.0766, 0.2553, 0.4375], ["O", 0.8751, 0.5928, 0.5665], ["O", 0.4038, 0.4065, 0.5499], ["O", 0.9936, 0.0233, 0.7734], ["O", 0.1102, 0.2843, 0.7469], ["O", 0.5145, 0.3765, 0.2647], ["O", 0.6738, 0.573, 0.477], ["Al", 0.4444, 0.0779, 0.3543], ["O", 0.0965, 0.4725, 0.8234], ["Al", 0.6733, 0.8433, 0.8558], ["O", 0.1172, 0.5868, 0.6157], ["O", 0.0979, 0.8749, 0.2744], ["Zn", 0.2618, 0.8512, 0.2556], ["Al", 0.1717, 0.3136, 0.6771], ["H", 0.389, 0.1229, 0.2308], ["H", 0.4425, 0.2995, 0.2863], ["H", 0.3224, 0.4498, 0.2675], ["H", 0.0518, 0.592, 0.217], ["H", 0.8726, 0.9098, 0.9126], ["H", 0.5707, 0.6313, 0.9087], ["H", 0.8668, 0.4464, 0.8636], ["H", 0.3084, 0.0265, 0.8984]]}, "structure_after_r2scan": {"lattice_angstrom": [[10.97, 0.0, 0.0], [-5.485, 9.5, 0.0], [0.0, 0.0, 24.625]], "sites_fractional": [["W", 0.1913, 0.6892, 0.065], ["S", 0.8584, 0.3567, 0.0008], ["S", 0.8586, 0.3574, 0.1285], ["W", 0.359, 0.0239, 0.0649], ["S", 0.0256, 0.6907, 0.0011], ["S", 0.0241, 0.6899, 0.1285], ["W", 0.1912, 0.19, 0.065], ["S", 0.8586, 0.8571, 0.002], ["S", 0.8586, 0.8568, 0.129], ["W", 0.3579, 0.5227, 0.0652], ["S", 0.0244, 0.1895, 0.0013], ["S", 0.0247, 0.1904, 0.1291], ["W", 0.5246, 0.8558, 0.0648], ["S", 0.1917, 0.523, 0.0012], ["S", 0.1909, 0.5226, 0.1289], ["W", 0.5255, 0.3576, 0.065], ["S", 0.1925, 0.024, 0.0014], ["S", 0.1922, 0.0239, 0.1288], ["W", 0.6915, 0.6895, 0.0653], ["S", 0.358, 0.3564, 0.0011], ["S", 0.358, 0.3564, 0.1289], ["W", 0.8581, 0.0238, 0.0654], ["S", 0.5246, 0.6892, 0.0014], ["S", 0.5249, 0.6897, 0.1289], ["W", 0.6922, 0.1906, 0.065], ["S", 0.3578, 0.8556, 0.0019], ["S", 0.3575, 0.8556, 0.1286], ["W", 0.8582, 0.5235, 0.0646], ["S", 0.5259, 0.1913, 0.0015], ["S", 0.5268, 0.1921, 0.128], ["W", 0.0259, 0.8575, 0.0651], ["S", 0.6913, 0.5235, 0.001], ["S", 0.6921, 0.5234, 0.129], ["W", 0.0247, 0.3565, 0.0649], ["S", 0.6917, 0.0235, 0.0013], ["S", 0.6902, 0.022, 0.1283], ["O", 0.5211, 0.3633, 0.8459], ["Zn", 0.4195, 0.3781, 0.6218], ["Zn", 0.0566, 0.5114, 0.3232], ["O", 0.9844, 0.2019, 0.6599], ["O", 0.8103, 0.9545, 0.6952], ["O", 0.5781, 0.4477, 0.666], ["Al", 0.6422, 0.8776, 0.7187], ["O", 0.9067, 0.3317, 0.5594], ["O", 0.9512, 0.3104, 0.3078], ["Al", 0.2702, 0.4732, 0.5406], ["O", 0.6385, 0.2828, 0.7474], ["O", 0.2714, 0.2257, 0.6666], ["O", 0.4585, 0.8692, 0.4841], ["O", 0.5496, 0.9711, 0.7259], ["Al", 0.8396, 0.3075, 0.4888], ["O", 0.6721, 0.8395, 0.7853], ["O", 0.0236, 0.9048, 0.5745], ["Al", 0.1393, 0.0144, 0.3151], ["O", 0.3387, 0.4754, 0.8066], ["O", 0.2948, 0.4923, 0.6857], ["Al", 0.709, 0.001, 0.5386], ["O", 0.5028, 0.1031, 0.422], ["Al", 0.9305, 0.4789, 0.6012], ["Al", 0.6608, 0.4693, 0.2986], ["Al", 0.1526, 0.7966, 0.3827], ["O", 0.5977, 0.1607, 0.3139], ["Al", 0.1816, 0.7761, 0.6237], ["Al", 0.4051, 0.5832, 0.7431], ["O", 0.3267, 0.8779, 0.3503], ["O", 0.7675, 0.6636, 0.2951], ["O", 0.0487, 0.0995, 0.2999], ["Al", 0.9827, 0.237, 0.5911], ["Al", 0.6286, 0.3099, 0.8211], ["O", 0.0833, 0.9174, 0.3805], ["Al", 0.9418, 0.9113, 0.4143], ["O", 0.1922, 0.5634, 0.3822], ["Al", 0.4747, 0.9775, 0.8647], ["O", 0.4824, 0.665, 0.3339], ["O", 0.186, 0.323, 0.4917], ["O", 0.1659, 0.7398, 0.4462], ["O", 0.0969, 0.7496, 0.774], ["O", 0.6846, 0.3294, 0.502], ["O", 0.9815, 0.07, 0.4457], ["O", 0.8166, 0.6653, 0.7284], ["Al", 0.3045, 0.2664, 0.5036], ["Al", 0.9906, 0.9976, 0.5191], ["Al", 0.5559, 0.0545, 0.2506], ["O", 0.0086, 0.6515, 0.3519], ["O", 0.1641, 0.3642, 0.5972], ["Al", 0.2099, 0.9247, 0.7986], ["Al", 0.1588, 0.3531, 0.8144], ["O", 0.0966, 0.2199, 0.8604], ["O", 0.1468, 0.9826, 0.8487], ["Al", 0.4673, 0.822, 0.3332], ["O", 0.5987, 0.1361, 0.8298], ["Al", 0.0344, 0.0494, 0.8422], ["O", 0.4197, 0.5281, 0.4259], ["Al", 0.0876, 0.2665, 0.3137], ["Al", 0.2785, 0.609, 0.6407], ["O", 0.0902, 0.6355, 0.2544], ["Al", 0.7823, 0.2755, 0.2841], ["Al", 0.0875, 0.5394, 0.4448], ["O", 0.1834, 0.0882, 0.5141], ["O", 0.3841, 0.6297, 0.5836], ["O", 0.3931, 0.0375, 0.2276], ["Zn", 0.5823, 0.722, 0.5935], ["O", 0.016, 0.5261, 0.7286], ["Al", 0.9359, 0.1197, 0.727], ["O", 0.9071, 0.8332, 0.4807], ["O", 0.3855, 0.0213, 0.9107], ["O", 0.9186, 0.5053, 0.4696], ["O", 0.2452, 0.4341, 0.2944], ["O", 0.9752, 0.3359, 0.442], ["O", 0.3137, 0.781, 0.6668], ["Al", 0.3133, 0.5034, 0.3685], ["O", 0.2175, 0.8146, 0.5518], ["Al", 0.481, 0.0583, 0.5987], ["O", 0.8083, 0.4519, 0.2849], ["O", 0.5072, 0.1788, 0.6519], ["O", 0.5423, 0.7113, 0.6881], ["Al", 0.6509, 0.6764, 0.3461], ["O", 0.3524, 0.8961, 0.8106], ["Al", 0.6485, 0.1273, 0.7626], ["Al", 0.5282, 0.4607, 0.4302], ["Al", 0.9013, 0.7446, 0.6054], ["O", 0.5995, 0.651, 0.8691], ["O", 0.597, 0.9327, 0.3769], ["Al", 0.3258, 0.1037, 0.6773], ["O", 0.7178, 0.1091, 0.482], ["Al", 0.9461, 0.676, 0.2891], ["O", 0.0217, 0.7454, 0.6557], ["O", 0.2817, 0.981, 0.623], ["O", 0.3237, 0.6869, 0.7589], ["Zn", 0.8489, 0.8415, 0.7545], ["Al", 0.2853, 0.7573, 0.4983], ["Al", 0.97, 0.6565, 0.7197], ["O", 0.673, 0.8264, 0.523], ["O", 0.4351, 0.289, 0.4567], ["Al", 0.6482, 0.3386, 0.679], ["O", 0.5546, 0.5596, 0.7565], ["Al", 0.3646, 0.8624, 0.7363], ["O", 0.8224, 0.173, 0.7585], ["O", 0.5652, 0.8949, 0.8843], ["O", 0.7236, 0.1665, 0.228], ["O", 0.3196, 0.1205, 0.3273], ["O", 0.8563, 0.9265, 0.8742], ["O", 0.6044, 0.0073, 0.5905], ["Al", 0.6534, 0.6194, 0.6929], ["Al", 0.79, 0.5201, 0.5035], ["O", 0.6086, 0.4958, 0.3656], ["O", 0.9004, 0.0783, 0.5522], ["O", 0.2102, 0.5711, 0.5006], ["O", 0.8114, 0.4236, 0.8297], ["O", 0.1724, 0.311, 0.3784], ["O", 0.756, 0.7917, 0.3992], ["Al", 0.5727, 0.9891, 0.438], ["O", 0.2936, 0.9937, 0.7324], ["Zn", 0.9174, 0.3667, 0.7774], ["O", 0.8127, 0.4086, 0.6534], ["Al", 0.5053, 0.4998, 0.8232], ["O", 0.4669, 0.8724, 0.2657], ["Al", 0.2151, 0.976, 0.5551], ["Al", 0.7222, 0.7494, 0.4722], ["O", 0.4192, 0.1014, 0.5386], ["Al", 0.1468, 0.6128, 0.7803], ["O", 0.7345, 0.7082, 0.6263], ["Al", 0.5176, 0.1969, 0.4816], ["Al", 0.0721, 0.2525, 0.4369], ["O", 0.8711, 0.5899, 0.5669], ["O", 0.3999, 0.405, 0.5491], ["O", 0.988, 0.0214, 0.773], ["O", 0.1059, 0.2823, 0.7467], ["O", 0.5078, 0.3713, 0.2628], ["O", 0.6705, 0.5694, 0.4767], ["Al", 0.4397, 0.0788, 0.3536], ["O", 0.0915, 0.4698, 0.8233], ["Al", 0.6681, 0.8394, 0.8551], ["O", 0.1134, 0.5846, 0.6156], ["O", 0.0837, 0.8583, 0.2755], ["Zn", 0.2573, 0.8482, 0.2572], ["Al", 0.1672, 0.3112, 0.6769], ["H", 0.3807, 0.1183, 0.2291], ["H", 0.4335, 0.2974, 0.2846], ["H", 0.3061, 0.4618, 0.2633], ["H", 0.0768, 0.5872, 0.2202], ["H", 0.868, 0.9081, 0.912], ["H", 0.5843, 0.6252, 0.9071], ["H", 0.8592, 0.4484, 0.8641], ["H", 0.3047, 0.0266, 0.8981]]}, "definitions": "The barrier for holes is the channel's valence edge less the insulator's, and that for electrons is the insulator's conduction edge less the channel's. By our own rule, the glass's valence edge passes over one filled level for every 20 anions, which in oxides usually puts it 0.2 to 0.7 eV under the highest, and with nitrogen can put it further. Its conduction edge passes over up to as many empty levels that are spread over fewer than ten atoms.", "run_times": ["r²SCAN and HSE06 on the channel in our DFT code, 2 runs (3 to 12 atoms): 22 to 28 s each on 16 vCPUs (AMD EPYC, Intel Xeon).", "melt, quench and vibrations of the glass with PET-MAD, 6 runs (125 atoms): 2,875 to 2,987 s each on 4 vCPUs (AMD EPYC).", "r²SCAN relaxation of the glass in our DFT code, 6 runs (125 atoms): 141 to 419 s each on 16 vCPUs (AMD EPYC, Intel Xeon).", "levels of the glass in our DFT code, once with HSE06 and twice with dielectric-dependent PBE0, 6 runs (125 atoms): 167 to 326 s each on 16 vCPUs (AMD EPYC, Intel Xeon).", "melt and quench of the film with PET-MAD, 16 runs (149 atoms): 845 to 3,243 s each on 4 vCPUs (AMD EPYC, Intel Xeon).", "relaxation of the sheet on the film with PET-MAD and D3, 16 runs (185 atoms): 452 to 925 s each on 4 vCPUs (AMD EPYC).", "r²SCAN+rVV10 relaxation of the stack in our DFT code, 16 runs (185 atoms): 41 to 260 s each on 16 vCPUs (AMD EPYC, Intel Xeon)."]}